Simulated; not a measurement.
{"formula": "Cs(C2HO4)(C2H2O4)·2H2O", "space_group": "P-1", "property": "band gap", "method": {"name": "HSE06, without phonons or spin–orbit coupling, but for the values that name the coupling", "program": "dft"}, "notes": ["Coordinates of k are in the reciprocal axes of the conventional cell."], "caution": "The crystal's structure or ground state is in some doubt; see the notes after the results.", "values": {"band_gap_eV": 4.87, "gap_type": "direct", "valence_top_at": "zone-boundary point k = (0.5, 0, 0)", "conduction_bottom_at": "zone-boundary point k = (0.5, 0, 0)", "least_direct_gap_eV": 4.87, "band_gap_with_spin_orbit_eV": 4.87}, "structure": {"cell": {"a": 5.985, "b": 7.366, "c": 10.593, "alpha": 95.98, "beta": 99.09, "gamma": 92.56}, "sites": [["Cs", "2i", 0.1682, 0.1547, 0.2831], ["H", "2i", 0.0787, 0.3109, 0.9206], ["H", "2i", 0.1483, 0.7943, 0.0673], ["H", "2i", 0.159, 0.6533, 0.2477], ["H", "2i", 0.2469, 0.213, 0.616], ["H", "2i", 0.273, 0.0015, 0.5799], ["H", "2i", 0.3291, 0.575, 0.7696], ["H", "2i", 0.3606, 0.0808, 0.765], ["C", "2i", 0.2577, 0.6825, 0.4342], ["C", "2i", 0.2762, 0.5755, 0.5537], ["C", "2i", 0.4102, 0.994, 0.9391], ["C", "2i", 0.4963, 0.4505, 0.0603], ["O", "2i", 0.0658, 0.7404, 0.1281], ["O", "2i", 0.193, 0.5799, 0.3254], ["O", "2i", 0.228, 0.9094, 0.9324], ["O", "2i", 0.2264, 0.0912, 0.6445], ["O", "2i", 0.2577, 0.4057, 0.5352], ["O", "2i", 0.3019, 0.8475, 0.4451], ["O", "2i", 0.3107, 0.6754, 0.66], ["O", "2i", 0.3295, 0.5026, 0.8512], ["O", "2i", 0.3394, 0.3409, 0.0656], ["O", "2i", 0.4795, 0.0811, 0.851]], "relaxed_in": "r²SCAN+rVV10", "starting_structure": "a measured one from the Crystallography Open Database"}, "ground_state": {"method": "r²SCAN+rVV10", "program": "dft", "energy_above_hull_meV_per_atom": 53, "band_gap_eV": 3.54, "magnetic_order": "none"}, "notes_on_the_results": {"notes": ["The conduction bands are as low at the zone-boundary point k = (0.5, 0, −0.5), to within 0.01 eV.", "Spin–orbit coupling doesn't change the gap in r²SCAN on this structure, and so is taken not to change HSE06's.", "The remaining notes are on the crystal's structure and ground state.", "Its volume ends 7% smaller than in the measured structure from which it began."], "on_the_method": {"known_error": "In our tests on crystals other than halides to which it gave 4 to 6 eV, HSE06 missed 14 measured band gaps by 0.4 eV on average, nearly always too narrow, and 28 edges of absorption by as much, either way."}}, "run_times": {"this_property": ["HSE06 single point with band energies (44 atoms, 12 k-points, bands at 4 k-points): 29 s on 16 vCPUs (AMD EPYC).", "r²SCAN single point, 2 runs (44 atoms): 9 s (24 k-points) and 16 s (90 k-points) on 16 vCPUs (AMD EPYC).", "r²SCAN single point with band energies, 3 runs (44 atoms, 24 k-points): from 10 s (bands at 15 k-points) to 21 s (bands at 107 k-points) on 16 vCPUs (AMD EPYC), summing to 46 s.", "r²SCAN+SOC single point with band energies (44 atoms, 24 k-points, with a search for the band edges over many further k-points): 36 s on 16 vCPUs (AMD EPYC).", "Together these used 36 vCPU-minutes.", "Of these, the runs added for a study of the band edges with spin–orbit coupling (methods run: r²SCAN, r²SCAN+SOC) used 29 vCPU-minutes.", "A calculation may also rest on runs that weren't added for it."]}}